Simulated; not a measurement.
{"formula": "Ba3Pt2In9", "space_group": "Immm", "property": "plasma frequency and Fermi velocity", "method": {"name": "r²SCAN", "program": "The DFT code and BoltzTraP2 26.3.1", "known_error": "In our tests on 28 metals, its plasma frequencies missed the measured ones by 13% in the median and were mostly too high, most of all in the magnets Fe and FeSn, at 1.7 and 2.6 times the measured."}, "notes": ["BoltzTraP2 interpolated the bands from 1642 irreducible k-points. The sums over the Fermi surface are at 300 K, without spin–orbit coupling. The plasma frequency is Drude's, unscreened. All electrons are taken to have one mean free path λ, which isn't calculated. Correlations that make electrons heavier are left out."], "structure": {"cell": {"a": 4.819, "b": 11.539, "c": 13.892}, "sites": [["Ba", "2a", 0, 0, 0], ["Ba", "4i", 0, 0, 0.3179], ["Pt", "4h", 0, 0.2353, 0.5], ["In", "2d", 0.5, 0, 0.5], ["In", "8l", 0, 0.2816, 0.1163], ["In", "8l", 0, 0.3595, 0.3314]], "relaxed_in": "r²SCAN", "starting_structure": "a calculated one from the Alexandria database"}, "values": {"plasma_frequency_eV": 2.98, "rms_fermi_velocity_1e5_m_per_s": 4.28, "resistivity_times_mean_free_path_1e-16_ohm_m2": 26.5, "lowest_plasma_frequency_eV": 2.27, "highest_plasma_frequency_eV": 3.35, "resistivity_times_mean_free_path_along_best_axis_1e-16_ohm_m2": 21.6, "resistivity_times_mean_free_path_along_worst_axis_1e-16_ohm_m2": 40.7}, "ground_state": {"method": "r²SCAN", "program": "dft", "energy_above_hull_meV_per_atom": 92, "magnetic_order": "none"}, "notes_on_the_results": {"notes": ["The plasma frequency is 3.35 eV along a, 3.19 along b and 2.27 along c, with a root mean square of 2.98. On their own k-mesh, these sums have 0.51 states per eV and atom at the Fermi level.", "The resistivity times λ is 21.6 × 10⁻¹⁶ Ω m² along a, 23.7 along b and 40.7 along c, with a harmonic mean of 26.5."]}, "run_times": {"this_property": ["r²SCAN single point with band energies, 10 runs (14 atoms, 135 k-points): from 11 s (bands at 44 k-points) to 95 s (bands at 821 k-points) on 16 vCPUs, summing to 8.0 min.", "BoltzTraP2, band interpolation and Boltzmann transport, 5 runs (14 atoms, 8 bands): from 2 s (44 irreducible k-points) to 18 s (1,642 irreducible k-points) on 4 vCPUs (AMD EPYC), summing to 37 s.", "Together these used 2.2 vCPU-hours."]}}